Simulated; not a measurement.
{"formula": "RuSe2", "space_group": "Pa-3", "property": "the band gap in LAK, TASK, mTASK or HLE17, semilocal stand-ins for a hybrid", "method": {"name": "a meta-GGA made for gaps, starting from the crystal as relaxed in r²SCAN", "program": "VASP 6.6.1", "settings": {"functional": "LAK"}, "run_in": "LAK", "in_general": "Each meta-GGA is self-consistent on the ground state's structure and magnetic order, without spin–orbit coupling. In our tests against measured gaps, mean errors for s–p semiconductors and wide-gap insulators were: TASK +0.1 and −0.5 eV, mTASK +0.4 and +0.5, LAK −0.2 and −2.4, HLE17 −0.3 and −1.7, and r²SCAN −0.6 and −2.5. All were low for oxides with empty d shells, and TASK averaged −0.7 in oxides and fluorides. VASP gives the levels, and our own scripts find the band edges. Any check in GPAW calls Libxc through a wrapper of our own for LAK and HLE17, and makes some of its PAW files afresh."}, "structure": {"cell": {"a": 5.971}, "sites": [["Ru", "4a", 0, 0, 0], ["Se", "8c", 0.3803, 0.3803, 0.3803]], "relaxed_in": "r²SCAN", "starting_structure": "a measured one from the Crystallography Open Database"}, "values": {"band_gap_in_LAK_in_eV": 0.73, "excess_of_the_least_direct_gap_over_the_band_gap_in_LAK_in_eV": 0.23}, "notes_on_the_results": {"notes": ["Band gap in LAK, by VASP, on the structure that r²SCAN gave: 0.73 eV, indirect, from a point near k = (0.41, 0, 0) to Γ. The least direct gap is 0.96 eV, at Γ. Here k is in the reciprocal axes of the conventional cell.", "Band gap in r²SCAN itself, by our DFT code in the ground state: 0.50 eV, indirect, from a point near k = (0.41, 0, 0) to Γ."]}, "run_times": {"this_calculation": ["VASP, LAK ground state and band-edge search (12 atoms, 5×5×5 k-mesh): 2.9 min on 16 vCPUs (AMD EPYC)."]}}